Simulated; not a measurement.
{"formula": "MoS1.879Te0.121", "space_group": "R3m", "property": "random alloy", "of": {"alloy": "Mo(S1-xTex)2", "x": 0.061}, "method": {"name": "r²SCAN+rVV10 on a special quasirandom cell of 99 atoms, at 0 K and without the entropy of mixing; the gap is HSE06's without spin–orbit coupling, self-consistent on one k-point, plus what a dense mesh adds in the end members, and with degenerate band edges averaged", "program": "The DFT code, and icet 4.0 for the arrangement", "known_error": "In our tests on 150 semiconductors to which it gave 1 to 4 eV, HSE06 missed the measured gap by 0.3 eV on average, and was up to about 1 eV too narrow in ionic ones."}, "notes": ["A point with no name holds a band edge of an end member, and in the alloy may lie on a valley's slope.", "In our tests two codes' mixing energies differed by up to 1.3 meV per atom, which here would be 0.03 eV in the interaction parameter.", "The cell holds only 4 Te atoms, so it is a rough stand-in for a random alloy, above all for the bowing.", "The distances are means over each shared site's 3 nearest atoms.", "Te is spread evenly over 2 kinds of site, though real atoms may prefer one.", "The formation energy is relative to bcc Mo, orthorhombic S₈ and trigonal Te.", "Coordinates of k are in the reciprocal axes of the conventional cell."], "structure": {"cell": {"a": 3.193, "c": 18.98}, "sites": [["Mo", "3a", 0, 0, 0], [{"S": 0.939, "Te": 0.061}, "3a", 0, 0, 0.2506], [{"S": 0.939, "Te": 0.061}, "3a", 0, 0, 0.4161]], "relaxed_in": "r²SCAN+rVV10", "starting_structure": "one between the relaxed MoS2 and MoTe2, both begun in the structure of MoS2, which is a measured one from the Crystallography Open Database"}, "values": {"band_gap_eV": 1.45, "band_gap_with_spin_orbit_eV": 1.44, "gap_type": "indirect", "valence_top_at": "zone-boundary point k = (0, 0, 1.5)", "conduction_bottom_at": "near k = (0.33, 0.33, 0)", "least_direct_gap_at_the_points_calculated_eV": 2.08, "gaps_to_the_conduction_edge_at_other_points_eV": {"near k = (0.34, 0.33, 0.5)": 1.46, "near k = (0.18, 0.18, 0)": 1.49}, "bowing_at_this_x_eV": -0.58, "bowing_with_spin_orbit_eV": -0.49, "end_members_gaps_in_this_structure_eV": {"MoS2": 1.42, "MoTe2": 1.29}, "mixing_energy_meV_per_atom": 7.5, "interaction_parameter_eV_per_shared_site": 0.198, "formation_energy_eV_per_atom": -0.942, "density_g_per_cm3": 5.1, "volume_Å3_per_atom": 18.62, "volume_above_vegards_law_percent": 1.0, "mean_nearest_neighbour_distances_Å": {"Mo–S": 2.41, "Mo–Te": 2.7}}, "ground_state": {"method": "r²SCAN+rVV10", "program": "dft", "energy_above_hull_meV_per_atom": 8}, "notes_on_the_results": {"notes": ["The structure is the supercell's average, in MoS2's symmetry, and the atoms lie up to 0.36 Å from its sites. A learned potential took the relaxation's first steps, and DFT finished it."]}, "run_times": {"this_property": ["r²SCAN+rVV10 single point, 4 runs (3 atoms): from 3 s (196 k-points, spin-polarised) to 16 s (264 k-points) on 4 vCPUs (AMD EPYC), summing to 32 s.", "r²SCAN+rVV10 relaxation, 4 runs (3 atoms): from 4 s (196 k-points, 8 steps) to 16 s (578 k-points, 6 steps) on 4 vCPUs (AMD EPYC), summing to 36 s.", "r²SCAN+rVV10 relaxation (99 atoms, 2×2×2 k-mesh, 7 steps): 2.6 min on 16 vCPUs (AMD EPYC).", "r²SCAN+rVV10 single point with band energies, 6 runs (3 atoms): from 3 s (196 k-points, bands at 38 k-points) to 16 s (338 k-points, bands at 157 k-points) on 4 vCPUs (AMD EPYC), summing to 40 s.", "r²SCAN+rVV10 single point with band energies (99 atoms, 1 k-point, bands at 13 k-points): 64 s on 16 vCPUs (AMD EPYC).", "The learned potential PET-MAD, first guess at the structure, which DFT may not use (3 atoms): 15 s on 4 vCPUs (AMD EPYC).", "The learned potential PET-MAD, relaxations of the shaken end members, with the choice of their supercell (99 atoms): 40 s on 4 vCPUs (AMD EPYC).", "HSE06 single point with band energies, 4 runs (3 atoms, bands at 6 k-points): from 8 s (33 k-points) to 22 s (256 k-points) on 16 vCPUs (AMD EPYC), summing to 60 s.", "icet and the learned potential PET-MAD, search for a special quasirandom structure, and its relaxation to start DFT from (99 atoms): 66 s on 4 vCPUs (AMD EPYC).", "r²SCAN+rVV10+SOC single point with band energies, 2 runs (3 atoms, 33 k-points, bands at 6 k-points): 8 to 13 s each on 4 vCPUs (AMD EPYC).", "r²SCAN+rVV10+SOC single point with band energies (99 atoms, 1 k-point, bands at 2 k-points): 1.7 min on 16 vCPUs (AMD EPYC).", "HSE06 single point with unfolded bands (99 atoms, 1 k-point, bands at 4 k-points): 38 min on 16 vCPUs (AMD EPYC).", "Together these used 12 vCPU-hours.", "Its runs, timed or not, include those on its pure end members."]}}